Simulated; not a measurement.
{"formula": "C16H32In2N4", "space_group": "P-1", "property": "refractive index and optical absorption", "method": {"name": "r²SCAN+rVV10 by independent particles, moved to HSE06's gap, without excitons, local fields, phonons or spin–orbit coupling", "program": "dft", "known_error": "In our tests on three crystals of molecules or rare-gas atoms the refractive index was 6 to 9% too high, partly because their relaxed cells are denser than the measured ones."}, "notes": ["Local fields, which are strong in a molecule or a molecular ion, would lower the index most along its bonds, and can halve the birefringence.", "The onsets rest on HSE06's gap, which is too narrow in such crystals, and leave out excitons, which lower a real edge and so take back much of that error, or reverse it. In our two tests, that gap lay 0.3 and 0.4 eV above the measured edge of absorption.", "The remaining notes are on the crystal's structure and ground state.", "In a crystal of molecules, the gap in r²SCAN+rVV10 was typically 35 to 45% narrower than by G₀W₀ in our tests."], "values": {"refractive_index_at_long_wavelengths": 1.69, "electronic_permittivity": 2.86, "refractive_index_at_589_nm": 1.72, "refractive_index_at_589_nm_by_polarisation": {"at 31° from a": 1.63, "at 28° from b": 1.75, "at 25° from c": 1.78}, "birefringence_at_long_wavelengths": 0.135, "birefringence_at_589_nm": 0.145, "abbe_number": 35, "onset_of_direct_absorption_at_1_per_μm_eV": 5.27, "onset_above_band_gap_eV": 0.14, "onset_of_direct_absorption_at_10_per_μm_eV": 5.41, "direct_absorption_at_589_nm_per_μm": 0, "efficiency_of_an_ideal_solar_cell_0.5_μm_thick_by_direct_absorption_percent": 0.0}, "structure": {"cell": {"a": 5.505, "b": 8.05, "c": 11.516, "alpha": 85.32, "beta": 85.27, "gamma": 76.55}, "sites": [["N", "2i", 0.0023, 0.2118, 0.2808], ["N", "2i", 0.2035, 0.1084, 0.4319], ["H", "2i", 0.0353, 0.7069, 0.2676], ["H", "2i", 0.0441, 0.2575, 0.9837], ["H", "2i", 0.1505, 0.5332, 0.6621], ["H", "2i", 0.1097, 0.0335, 0.8459], ["H", "2i", 0.1105, 0.3303, 0.5321], ["H", "2i", 0.205, 0.4843, 0.8429], ["H", "2i", 0.2099, 0.3377, 0.0835], ["H", "2i", 0.253, 0.1136, 0.074], ["H", "2i", 0.3066, 0.8876, 0.9391], ["H", "2i", 0.3029, 0.0441, 0.6013], ["H", "2i", 0.3391, 0.867, 0.5131], ["H", "2i", 0.3651, 0.5823, 0.9338], ["H", "2i", 0.3899, 0.9025, 0.7878], ["H", "2i", 0.4447, 0.5863, 0.7818], ["H", "2i", 0.4272, 0.8234, 0.1183], ["H", "2i", 0.4831, 0.3024, 0.638], ["In", "2i", 0.2989, 0.7958, 0.2602], ["C", "2i", -0.0356, 0.3412, 0.3565], ["C", "2i", 0.1002, 0.7643, 0.8378], ["C", "2i", 0.1162, 0.2356, 0.0706], ["C", "2i", 0.0921, 0.2762, 0.4517], ["C", "2i", 0.1515, 0.066, 0.3263], ["C", "2i", 0.2327, 0.9065, 0.8528], ["C", "2i", 0.2893, 0.5932, 0.8482], ["C", "2i", 0.3632, -0.0025, 0.5149]], "relaxed_in": "r²SCAN+rVV10", "starting_structure": "a measured one from the Crystallography Open Database"}, "ground_state": {"method": "r²SCAN+rVV10", "program": "dft", "energy_above_hull_meV_per_atom": 194, "magnetic_order": "none"}, "notes_on_the_results": {"notes": ["Every transition is moved up by 0.88 eV, which makes the least direct gap 5.14 eV, as in HSE06. That is also its band gap.", "The transition across r²SCAN+rVV10's least direct gap, at Γ, is forbidden or nearly so: its Kane energy 2|p|²/m is under 0.01 eV. The first transition at that point whose mean Kane energy is 1 eV or more lies 0.15 eV higher.", "Some polarisation reaches 1 per μm at 5.24 eV, and at 5.53 eV all of them do, a spread of 0.28 eV. The first polarisation lies at 39° from b and the last at 37° from a, 76° apart.", "Up to 12 eV, the mean ε₂, smoothed by 0.1 eV, has peaks of 1.4 at 5.5 eV, 3.2 at 6.9 eV and 3.0 at 8.2 eV.", "The remaining notes are on the crystal's structure and ground state.", "Its volume ends 6% smaller than in the measured structure from which it began. The calculation leaves out thermal and zero-point expansion."]}, "run_times": {"this_property": ["HSE06 single point with band energies (54 atoms, 16 k-points, bands at 4 k-points): 20 s on 16 vCPUs (AMD EPYC).", "r²SCAN+rVV10 single point with independent-particle optics (54 atoms, 40 k-points, 20-point k-mesh for the optics, 195 bands, k·p interpolation between the k-points): 24 s on 16 vCPUs (AMD EPYC).", "r²SCAN+rVV10 single point with independent-particle optics (54 atoms, 40 k-points, 1 k-point for the optics, 80 empty bands): 19 s on 16 vCPUs (AMD EPYC).", "Together these used 17 vCPU-minutes."]}}